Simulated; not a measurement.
{"formula": "Rh2GeAs", "space_group": "P2_1/m", "property": "plasma frequency and Fermi velocity", "method": {"name": "r²SCAN", "program": "The DFT code and BoltzTraP2 26.3.1", "known_error": "In our tests on 28 metals, its plasma frequencies missed the measured ones by 13% in the median and were mostly too high, most of all in the magnets Fe and FeSn, at 1.7 and 2.6 times the measured."}, "notes": ["BoltzTraP2 interpolated the bands from 455 irreducible k-points. The sums over the Fermi surface are at 300 K, without spin–orbit coupling. The plasma frequency is Drude's, unscreened. All electrons are taken to have one mean free path λ, which isn't calculated. Correlations that make electrons heavier are left out."], "structure": {"cell": {"a": 5.55, "b": 3.572, "c": 6.191, "beta": 90.26}, "sites": [["Rh", "2e", -0.0016, 0.25, 0.2972], ["Rh", "2e", 0.4997, 0.25, 0.1982], ["Ge", "2e", 0.6884, 0.25, 0.5786], ["As", "2e", 0.1954, 0.25, 0.9155]], "relaxed_in": "r²SCAN", "starting_structure": "a calculated one from the Open Quantum Materials Database"}, "values": {"plasma_frequency_eV": 3.57, "rms_fermi_velocity_1e5_m_per_s": 6.72, "resistivity_times_mean_free_path_1e-16_ohm_m2": 26.6, "lowest_plasma_frequency_eV": 2.21, "highest_plasma_frequency_eV": 4.85, "resistivity_times_mean_free_path_along_best_axis_1e-16_ohm_m2": 14.8, "resistivity_times_mean_free_path_along_worst_axis_1e-16_ohm_m2": 65.0}, "ground_state": {"method": "r²SCAN", "program": "dft", "energy_above_hull_meV_per_atom": 9, "magnetic_order": "none"}, "notes_on_the_results": {"notes": ["The plasma frequency is 4.85 eV along b, 3.13 at 7° from the normal to the ab plane and 2.21 at 7° from a, with a root mean square of 3.57. On their own k-mesh, these sums have 0.17 states per eV and atom at the Fermi level.", "The resistivity times λ is 14.8 × 10⁻¹⁶ Ω m² along b, 33.5 at 7° from the normal to the ab plane and 65.0 at 7° from a, with a harmonic mean of 26.6.", "The remaining notes are on the crystal's structure and ground state.", "The crystal lies 9 meV per atom above another structure of this formula, one from OQMD in space group Pmc2_1."]}, "run_times": {"this_property": ["r²SCAN single point with band energies, 3 runs (8 atoms, 360 k-points): from 5 s (bands at 171 k-points) to 14 s (bands at 455 k-points) on 16 vCPUs, summing to 29 s.", "BoltzTraP2, band interpolation and Boltzmann transport, 2 runs (8 atoms): 4 s (4 bands, 171 irreducible k-points) and 5 s (5 bands, 455 irreducible k-points) on 4 vCPUs (AMD EPYC).", "Together these used 8.3 vCPU-minutes."]}}